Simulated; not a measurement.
{"formula": "ZnNiOS", "space_group": "P6_3mc", "property": "relaxed structure and formation energy", "method": {"name": "r²SCAN", "program": "dft", "known_error": "On compounds other than oxides and halides in our tests, it missed measured formation enthalpies by 0.06 eV per atom and volumes by 1.6% on average. Its competing phases and elements may have used any of our builds. Put on one zero, their energies agreed within 0.13 meV per atom in nine of ten, but about one magnetic run in fifty ended in another state."}, "notes": ["A learned potential took the relaxation's first steps, and DFT finished it. No distortion of lower symmetry was looked for, except any that an order of spins or orbitals brings, so the crystal may be unstable against one.", "The hull is built from a list of measured and predicted phases of these elements, in the same method. Most of those were relaxed by a learned potential and then loosely by DFT, which in a few left the potential's cell as it was.", "In our tests the cohesive energies of 22 transition metals missed by 0.4 eV per atom on average, and a compound carries its elements' errors in proportion.", "Our list of phases has no other structure of this formula, so none was compared.", "A non-collinear magnetic order, of which none was calculated, may be lower.", "Its gap is called direct or indirect in the zone of the magnetic cell, which is 4 times as large as the crystal's primitive cell and folds its bands.", "r²SCAN can choose the wrong magnetic order, or give one to a crystal that really has none."], "caution": "Some of these results are doubtful; see the notes after them.", "values": {"formation_energy_eV_per_atom": -0.81, "energy_above_hull_meV_per_atom": 264, "cohesive_energy_eV_per_atom": 3.79, "band_gap_eV": 1.56, "gap_is_direct": false, "least_direct_gap_eV": 1.73, "density_g_per_cm3": 5.22, "volume_Å3_per_atom": 13.68, "magnetic_order": "antiferromagnetic", "kind_of_order_is_decided_in_this_method": true, "net_moment_μB_per_formula_unit": 0.0, "dimensions_of_bonding": 3, "is_polar": true, "nearest_neighbours_Å": {"Zn–O": 1.86, "Ni–O": 2.11, "Zn–S": 2.34}, "neighbours": {"Zn": "1 O at 1.86 Å and 3 S at 2.34 Å [ZnOS₃, with angles of 93 and 123°]", "Ni": "3 O at 2.11 Å and 3 S at 2.51 Å [NiO₃S₃ octahedron, angles 83 to 106°]", "O": "1 Zn at 1.86 Å and 3 Ni at 2.11 Å", "S": "3 Zn at 2.34 Å and 3 Ni at 2.51 Å"}, "shortest_distances_of_other_pairs_Å": {"Zn–Ni": 3.31, "Zn–Zn": 3.38, "Ni–Ni": 3.38}, "lowest_mixture_of_other_formulas": [{"formula": "NiO", "space_group": "Fm-3m", "share_of_atoms": 0.5, "formation_energy_eV_per_atom": -1.167, "structure_is_from": "the Materials Project"}, {"formula": "ZnS", "space_group": "F-43m", "share_of_atoms": 0.5, "formation_energy_eV_per_atom": -0.982, "structure_is_from": "the Materials Project"}], "energy_above_that_mixture_meV_per_atom": 264}, "structure": {"cell": {"a": 3.377, "c": 11.082}, "sites": [["Zn", "2a", 0, 0, 0], ["Ni", "2b", "1/3", "2/3", 0.241], ["O", "2a", 0, 0, 0.1679], ["S", "2b", "1/3", "2/3", 0.8838]], "relaxed_in": "r²SCAN", "before_relaxation": {"source": "a calculated one from the Open Quantum Materials Database", "space_group": "P6_3mc", "cell": {"a": 3.396, "c": 11.164}, "sites": [["Zn", "2a", 0, 0, 0], ["Ni", "2b", "1/3", "2/3", 0.2386], ["O", "2a", 0, 0, 0.1693], ["S", "2b", "1/3", "2/3", 0.8871]]}}, "notes_on_the_results": {"notes": ["Through its 1 O and 3 S, Zn shares edges with 3 Ni, and corners with 6 Zn (Zn–S–Zn 93°) and 6 Ni. Through its 3 O and 3 S, Ni shares edges with 3 Zn and 6 Ni, and corners with 6 Zn.", "The formation energy is relative to hcp Zn, ferromagnetic fcc Ni, O₂ molecules and orthorhombic S₈.", "In its magnetic order, a distortion strains the crystal by up to 0.2% and shifts atoms by up to 0.01 Å, which is averaged out in the structure that is given.", "Without a U, the gap in r²SCAN of a compound with moments on an open d shell can be several times too narrow."]}, "run_times": {"relaxation_and_ground_state": ["The learned potential PET-OMat, first guess at the structure, which DFT may not use (8 atoms): 10 s on 4 vCPUs (AMD EPYC).", "r²SCAN single point, 11 runs: from 8 s (8 atoms, 243 k-points, light settings) to 25 s (8 atoms, 484 k-points, spin-polarised) on 4 vCPUs (AMD EPYC), summing to 2.8 min.", "r²SCAN single point, 7 runs (spin-polarised): from 11 s (16 atoms, 150 k-points, light settings) to 76 s (32 atoms, 144 k-points) on 16 vCPUs (AMD EPYC), summing to 3.3 min.", "r²SCAN relaxation (8 atoms, 243 k-points, spin-polarised, 7 steps): 23 s on 4 vCPUs (AMD EPYC).", "r²SCAN relaxation, 2 runs (spin-polarised): 36 s (32 atoms, 24 k-points, 6 steps) and 56 s (16 atoms, 288 k-points, 5 steps) on 16 vCPUs (AMD EPYC).", "r²SCAN single point with band energies, 2 runs (32 atoms, 144 k-points, spin-polarised): 84 s (bands at 32 k-points) and 1.9 min (bands at 61 k-points) on 16 vCPUs (AMD EPYC).", "Together these used 2.4 vCPU-hours."]}}